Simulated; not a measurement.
{"formula": "Li3NdHo2Se6", "space_group": "C2/m", "property": "relaxed structure and formation energy", "method": {"name": "r²SCAN", "program": "our DFT code", "known_error": "On compounds of trivalent lanthanides with 4f in the core in our tests, it missed measured volumes by 1.5% and five formation enthalpies by 0.1 eV per atom on average. Its competing phases and elements may have used any of our builds. Put on one zero, their energies agreed within 0.13 meV per atom in nine of ten, but about one magnetic run in fifty ended in another state."}, "notes": ["A learned potential took the relaxation's first steps, and DFT finished it. No distortion of lower symmetry was looked for, except any that an order of spins or orbitals brings, so the crystal may be unstable against one.", "The hull is built from a list of measured and predicted phases of these elements, in the same method. Most of those were relaxed by a learned potential and then loosely by DFT, which in a few left the potential's cell as it was.", "A label such as Li1 counts that element's sites, in the structure's order.", "The formation energy is relative to bcc Li, double hcp Nd, hcp Ho (taken without spin, though weak 5d moments would lower that metal by about 20 meV per atom in r²SCAN with 4f frozen) and trigonal Se.", "Our list of phases has no other structure of this formula, so none was compared.", "Nd and Ho are calculated as trivalent, with their 4f electrons held in the core, so those moments and levels are left out. Their PAW files are pslibrary's, regenerated with an added f projector that was set by agreement with VASP.", "Holding 4f in the core leaves false steps in formation energy from one lanthanide to the next. The energy above the hull mostly cancels these steps. A frozen 4f shell overstates the lanthanides' contraction. In our r²SCAN tests against measured cells, insulators' volumes were typically 2% too large with Pr or Nd and 1 to 2% too small with Dy to Tm, against 0.5% too large with Y, La or Lu.", "The gap in r²SCAN is typically 20 to 30% too narrow, by our tests."], "values": {"formation_energy_eV_per_atom": -1.945, "energy_above_hull_meV_per_atom": 3, "band_gap_eV": 1.9, "gap_is_direct": false, "least_direct_gap_eV": 2.42, "density_g_per_cm3": 5.69, "volume_Å3_per_atom": 23.57, "magnetic_order_without_4f_moments": "none", "dimensions_of_bonding": 3, "is_polar": false, "nearest_neighbours_Å": {"Li–Se": 2.78, "Ho–Se": 2.85, "Nd–Se": 2.93}, "neighbours": {"Li1": "6 Se (2 at 2.79 and 4 at 2.89 Å) [LiSe₆ octahedron, angles 86 to 94°]", "Li2": "6 Se (2 at 2.78, 2 at 2.89 and 2 at 2.91 Å) [LiSe₆ octahedron]", "Nd": "6 Se (4 at 2.93 and 2 at 2.94 Å) [NdSe₆ octahedron]", "Ho": "6 Se at 2.85 Å [HoSe₆ octahedron]", "Se1": "3 Li (1 at 2.79 and 2 at 2.91 Å), 2 Ho at 2.85 Å and 1 Nd at 2.94 Å", "Se2": "3 Li (1 at 2.78 and 2 at 2.89 Å), 2 Ho at 2.85 Å and 1 Nd at 2.93 Å"}, "lowest_mixture_of_other_formulas": [{"formula": "LiHoSe2", "space_group": "R-3m", "share_of_atoms": 0.667, "formation_energy_eV_per_atom": -1.963, "structure_is_from": "the Materials Project"}, {"formula": "Nd2Se3", "space_group": "Pnma", "share_of_atoms": 0.208, "formation_energy_eV_per_atom": -2.213, "structure_is_by_analogy": true}, {"formula": "Li2Se", "space_group": "Fm-3m", "share_of_atoms": 0.125, "formation_energy_eV_per_atom": -1.429, "structure_is_from": "the Materials Project"}], "energy_above_that_mixture_meV_per_atom": 3}, "structure": {"cell": {"a": 7.088, "b": 12.281, "c": 6.914, "beta": 109.94}, "sites": [["Li", "2a", 0, 0, 0], ["Li", "4g", 0, 0.3307, 0], ["Nd", "2d", 0, 0.5, 0.5], ["Ho", "4h", 0, 0.1665, 0.5], ["Se", "4i", 0.2411, 0, 0.7538], ["Se", "8j", 0.2445, 0.1716, 0.248]], "relaxed_in": "r²SCAN", "before_relaxation": {"source": "a calculated one from the Alexandria database", "space_group": "C2/m", "cell": {"a": 7.111, "b": 12.321, "c": 6.924, "beta": 109.98}, "sites": [["Li", "2a", 0, 0, 0], ["Li", "4g", 0, 0.3318, 0], ["Nd", "2d", 0, 0.5, 0.5], ["Ho", "4h", 0, 0.1666, 0.5], ["Se", "4i", 0.2424, 0, 0.7558], ["Se", "8j", 0.2442, 0.1713, 0.246]]}}, "notes_on_the_results": {"notes": ["Through its 6 Se, each Li shares edges with 6 Li, 2 Nd and 4 Ho, and corners with 2 Nd and 4 Ho. Through its 6 Se, Nd shares edges with 6 Li and 6 Ho, and corners with 6 Li. Through its 6 Se, Ho shares edges with 6 Li, 3 Nd and 3 Ho, and corners with 6 Li.", "No moments survive from a start with parallel spins.", "The band gap is indirect, from Γ to the zone-boundary point k = (0, 1, 0). The least direct gap lies at the zone-boundary point k = (0.5, 0.5, −0.5). Here k is in the reciprocal axes of the conventional cell."]}, "run_times": {"relaxation_and_ground_state": ["The learned potential PET-OMat, first guess at the structure, which DFT may not use (12 atoms): 11 s on 4 vCPUs (AMD EPYC).", "Our DFT code, r²SCAN single point, 2 runs (12 atoms): 25 s (135 k-points) and 29 s (36 k-points, spin-polarised) on 4 vCPUs (Intel Xeon).", "Our DFT code, r²SCAN relaxation (12 atoms, 36 k-points, 6 steps): 22 s on 4 vCPUs (Intel Xeon).", "Our DFT code, r²SCAN single point with band energies (12 atoms, 36 k-points, bands at 65 k-points): 10 s on 16 vCPUs (Intel Xeon).", "Our DFT code, r²SCAN single point with band energies, 3 runs (12 atoms, 36 k-points): from 15 s (bands at 26 k-points) to 25 s (bands at 15 k-points) on 4 vCPUs (Intel Xeon), summing to 59 s.", "Together these used 12 vCPU-minutes."]}}